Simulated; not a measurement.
{"formula": "BiSbTe3", "space_group": "P2/m", "property": "a dopant's or impurity's charge states, levels and formation energy", "of": {"defect": "La on Bi's site"}, "series": ["Guests on Bi's site in BiSbTe3 (P2/m)", "La on Bi's site in different crystals"], "results": {"r²SCAN+rVV10": {"method": {"name": "r²SCAN+rVV10 supercell at one k-point, searched from several starting structures in PBEsol, corrected for its size, and set against HSE06's band edges, with the energies of the states that are stable or nearly so from a larger supercell of 100 atoms at four k-points", "program": "VASP 6.6.1 for the supercells and the alignment of the band edges, and our DFT code for the host's permittivities, gap in HSE06 and competing phases, with our own scripts for the search, the relaxations and the size correction", "known_error": "As it's run here, against 16 measured levels of s and p elements on a site (12 in Si or Ge), this method was 0.09 eV off on average, or 7% of the gap (34% at worst), where guessing mid-gap is 31% off. That passed our mark. It gave no value for 2 more. For impurities of all sorts it missed our pass mark in Ge, since it lacked over a fifth of the levels and it often mistook the change from one guest to another: 29 levels were 24% of the gap off on average, and mostly too high. The tests of the method as it's run here weren't blind: the calculation, and our rules for which values count, were refined after results on those cases had been seen, though nothing was fitted to them. Formation energies were checked only for 8 interstitial 3d metals in Si, and were 0.43 eV (16%) from measured ones on average, and mostly too low.", "formation_energies": "They are VASP's, all shifted by under 0.01 eV, which is our DFT code's difference from it on single points at a charge of 0, each with its own elements. That is because VASP's PAW files here are lighter."}, "values": {"host_band_gap_in_HSE06_eV": 0.6, "stable_charges": [0], "transition_levels": [], "formation_energy_with_fermi_level_at_valence_band_top_eV": {"0": 0.71}, "formation_energy_with_fermi_level_in_mid_gap_eV": 0.71, "growth_for_these_energies": {"favours_the_defect": "most", "chemical_potentials_from_elements_at_0_K_eV": {"La": -4.46, "Bi": -0.34}, "in_equilibrium_with": ["elemental Sb", "solid Sb₂Te₃ from the Materials Project", "solid Bi₂Te₃ from the Materials Project", "solid LaTe₂ from the Materials Project"]}}, "bader_charges": {"method": "Bader's partition of r²SCAN+rVV10's density in our DFT code, on VASP's structures and spins, in units of e. They are usually much smaller than formal charges.", "by_the_cell's_charge": {"0": {"guest": 1.7, "atom_that_it_replaces": 0.77, "nearest_neighbours": [{"element": "Te", "count": 6, "mean_charge": -0.65, "in_the_perfect_crystal": -0.5}]}}}, "second_code": {"method": "Our DFT code repeated the stable states in r²SCAN+rVV10 as single points on VASP's structures and spins, with its own PAW files and its own energies of the elements. It then searched each for a lower electronic state, with the spin free and the atoms held. The structures, the band edges, any change in a larger supercell and any hydrogen-like estimate are taken from the first calculation, so those aren't checked.", "formation_energy_from_the_elements_in_mid_gap": {"VASP_eV": -3.4, "dft_eV": -3.4, "difference_as_percent": -0.1}, "search_by_charge": {"0": "It found no state more than 0.05 eV lower."}}}, "HSE06": {"method": {"name": "HSE06 supercell at one k-point, with the atoms relaxed from where r²SCAN+rVV10 left them after a search in PBEsol, and corrected for its size, with r²SCAN+rVV10's changes of energy in a larger supercell of 100 atoms at four k-points", "program": "Our DFT code, after the semilocal runs in VASP 6.6.1, with our own scripts for the search, the relaxations and the size correction", "known_error": "As it's run here, against 18 measured levels of s and p elements on a site (13 in Si or Ge), this method was 0.08 eV off on average, or 9% of the gap (36% at worst), and mostly too high, where guessing mid-gap is 32% off. That passed our mark. For impurities of all sorts it missed our pass mark in Ge, since it lacked over a fifth of the levels and it often mistook the change from one guest to another: 30 levels were 24% of the gap off on average, and mostly too high. The tests of the method as it's run here weren't blind: the calculation, and our rules for which values count, were refined after results on those cases had been seen, though nothing was fitted to them."}, "values": {"host_band_gap_eV": 0.63, "stable_charges": [0], "transition_levels": []}}, "DD-RSH-CAM": {"method": {"name": "DD-RSH-CAM supercell at one k-point, with the atoms relaxed from where r²SCAN+rVV10 left them after a search in PBEsol, and corrected for its size, with r²SCAN+rVV10's changes of energy in a larger supercell of 100 atoms at four k-points", "program": "Our DFT code, after the semilocal runs in VASP 6.6.1, with our own scripts for the search, the relaxations and the size correction", "known_error": "As it's run here, against 16 measured levels of s and p elements on a site (13 in Si or Ge), this method was 0.10 eV off on average, or 10% of the gap (42% at worst), and mostly too high, where guessing mid-gap is 31% off. That passed our mark. It gave no value for 2 more. For impurities of all sorts it missed our pass mark in Ge, since it lacked over a fifth of the levels and it often mistook the change from one guest to another: 30 levels were 23% of the gap off on average, and mostly too high. The tests of the method as it's run here weren't blind: the calculation, and our rules for which values count, were refined after results on those cases had been seen, though nothing was fitted to them."}, "values": {"host_band_gap_eV": 0.47, "stable_charges": [0], "transition_levels": []}}}, "agreement": "The functionals r²SCAN+rVV10, HSE06 and DD-RSH-CAM agree that this defect stays neutral, with no donor or acceptor level. These results aren't independent: the hybrids start from r²SCAN+rVV10's structures and spins, or from each other's, and try no other charge, and r²SCAN+rVV10 takes HSE06's band edges.", "formation_energy_from_the_elements_in_mid_gap": {"about": "The guest comes from its element at 0 K, and any atom that it replaces returns to its own, so no compound limits their chemical potentials. The Fermi level is in the middle of HSE06's gap, and each method has its own lowest charge there. The elements have r²SCAN's structures and magnetic orders in each method, but for weak moments and moves worth under 0.05 eV, and any change that r²SCAN found in a larger supercell is added in each. Unless it's noted otherwise, the r²SCAN and rev-vdW-DF2 values are VASP's, shifted by our DFT code's difference from it on single points in r²SCAN. The HSE06 value comes from the same code and supercells as its levels, with no dispersion forces. The rev-vdW-DF2 value comes from single points in VASP on r²SCAN's structures and spins, at each charge within 0.5 eV of the lowest in r²SCAN. HSE06's and rev-vdW-DF2's formation energies haven't been checked against measurements. HSE06's value rests on elemental La, and a hybrid is poorly suited to a metal with partly filled d bands.", "r²SCAN+rVV10": {"program": "VASP, shifted towards our DFT code", "charge": 0, "energy_eV": -3.4}, "HSE06": {"program": "our DFT code", "charge": 0, "energy_eV": -3.49, "by_charge_with_fermi_level_at_valence_band_top_eV": {"0": -3.49}}, "rev-vdW-DF2": {"program": "VASP, shifted towards our DFT code", "charge": 0, "energy_eV": -2.88}, "agreement": {"on_the_sign": "they agree", "spread_eV": 0.61, "spread_as_percent_of_the_mean_size": 19}}, "explaining_quantities": {"about": "These are for the first supercell, and the charges that came out stable, except those whose energy is only an estimate. Each functional relaxes from the last one's structure, and stops once it's predicted to gain under 8 meV more (16 in r²SCAN, after its first step), so distances may be a few hundredths of an Å off its own minimum, or still the last one's. One k-point can split bonds that should be equal, by as much as 6% for a soft centre in a narrow gap, and so a splitting of that size doesn't show a real distortion. A guest's move off its site may be false too. Orbitals are Kohn–Sham ones at the supercell's one k-point, which misses the band edges, and count from that functional's own valence-band top with no correction for the cell's charge, so they aren't transition levels. The nearest atoms needn't all be bonded.", "host_band_edges_on_r²SCAN+rVV10's_structure_with_the_mean_potentials_aligned": {"r²SCAN+rVV10": {"valence_band_top_eV": 0.0, "conduction_band_bottom_eV": 0.44}, "HSE06": {"valence_band_top_eV": -0.16, "conduction_band_bottom_eV": 0.44}}, "host_static_permittivity_in_r²SCAN_principal_values": [27.1, 157.0, 159.9], "r²SCAN+rVV10": {"moments_and_shares": "within VASP's atomic spheres", "nearest_atoms_of_the_replaced_atom_Å": {"Te": [3.05, 3.06, 3.09, 3.22, 3.22, 3.24]}, "by_charge": {"0": {"nearest_atoms_Å": {"Te": [3.2, 3.21, 3.21, 3.21, 3.21, 3.22]}, "guest_off_its_site_Å": 0.06, "largest_move_of_a_host_atom_Å": 0.14, "the_cell's_moment_μB": 0, "highest_filled_orbital": {"eV": -0.24, "percent_on_the_guest": 2}, "lowest_empty_orbital": {"eV": 0.7, "percent_on_the_guest": 1}}}}, "HSE06": {"moments_and_shares": "Hirshfeld's and Voronoi's, in our DFT code", "nearest_atoms_of_the_replaced_atom_Å": {"Te": [3.04, 3.06, 3.08, 3.21, 3.21, 3.23]}, "by_charge": {"0": {"nearest_atoms_Å": {"Te": [3.19, 3.19, 3.2, 3.2, 3.21, 3.21]}, "guest_off_its_site_Å": 0.05, "largest_move_of_a_host_atom_Å": 0.14, "the_cell's_moment_μB": 0, "highest_filled_orbital": {"eV": -0.23, "percent_on_the_guest": 2}, "lowest_empty_orbital": {"eV": 0.97, "percent_on_the_guest": 1}}}}, "DD-RSH-CAM": {"moments_and_shares": "Hirshfeld's and Voronoi's, in our DFT code", "nearest_atoms_of_the_replaced_atom_Å": {"Te": [3.05, 3.06, 3.09, 3.22, 3.22, 3.24]}, "by_charge": {"0": {"nearest_atoms_Å": {"Te": [3.19, 3.2, 3.2, 3.21, 3.21, 3.22]}, "guest_off_its_site_Å": 0.05, "largest_move_of_a_host_atom_Å": 0.14, "the_cell's_moment_μB": 0, "highest_filled_orbital": {"eV": -0.26, "percent_on_the_guest": 2}, "lowest_empty_orbital": {"eV": 0.79, "percent_on_the_guest": 1}}}}}, "structure": {"host": {"relaxed_in": "r²SCAN+rVV10", "relaxed_by": "our DFT code", "cell": {"a": 7.526, "b": 4.339, "c": 10.692, "beta": 103.61}, "sites": [["Bi", "2m", 0.3967, 0, 0.1951], ["Sb", "2n", 0.1013, 0.5, 0.8084], ["Te", "1a", 0, 0, 0], ["Te", "1e", 0.5, 0.5, 0], ["Te", "2m", 0.2064, 0, 0.646], ["Te", "2n", 0.2771, 0.5, 0.3604]], "starting_structure": "an ordered model of a disordered alloy, made by putting other elements into a structure from the Materials Project or the Crystallography Open Database and relaxing it with the learned potential PET-OMat"}, "defect_in_r²SCAN+rVV10": {"supercell_vectors_Å": [[-7.526, 8.678, 0.004], [5.016, 4.339, 10.388], [2.51, 8.678, -10.393]], "the_16_nearest_atoms_from_the_guest_by_charge_Å": {"0": [["Te", -1.35, -2.27, 1.81], ["Te", -2.52, -0.05, -1.98], ["Te", -1.3, 2.25, 1.88], ["Te", 1.31, 2.17, -1.98], ["Te", 2.73, 0.0, 1.7], ["Te", 1.26, -2.19, -1.98], ["Sb", -3.71, 2.19, 0.08], ["Bi", 0.01, 4.32, 0.1], ["Sb", -3.73, -2.2, 0.03], ["Bi", -0.02, -4.35, 0.05], ["Sb", 3.83, -2.17, 0.02], ["Sb", 3.84, 2.16, 0.03], ["Sb", -1.25, 2.14, -4.0], ["Sb", -1.25, -2.22, -4.0], ["Bi", 2.55, -0.03, -4.03], ["Te", -4.9, -0.03, 1.73]]}}}, "notes": {"on all the methods": ["Charges from +2 to −2 were calculated, in a supercell of 50 atoms whose images lie 11.5 Å apart. There, at one mean-value k-point, away from Γ, VASP relaxed 38 defect structures with PBEsol, and then, with r²SCAN+rVV10, the best at each charge that the defect held. A relaxation stops, often at its first step in the second functional, once it is predicted to gain under 4 meV more in the first or 8 meV in the second (16 after its first step), and that gain is counted. One that runs out of steps may have up to 50 meV left. The size correction (after Kumagai and Oba) uses a static permittivity of 27 to 160 by axis. Across a direct gap of only 0.47 eV that permittivity may be too large, and so the correction too small. It may also be unconverged. Of the structures in PBEsol, 4 began from random distortions, at a charge of 0. Where PBEsol left other forms near the best there, the lowest few were relaxed in r²SCAN+rVV10 too. That stage found no clearly lower state that is counted.", "An electron that might trap itself beside it wasn't sought.", "Only the nearest neighbours are listed, so longer bonds may be left out.", "Every value leaves out spin–orbit coupling, which in r²SCAN+rVV10 narrows the host's gap by 0.35 eV (78%).", "The host was relaxed with its symmetry kept. On a coarser k-mesh that both codes took, VASP's gap with the supercell's PAW files differs from our DFT code's in HSE06 by −0.069 eV (−11.4%), and in DD-RSH-CAM by −0.055 eV (−11.9%). The conduction-band bottom is set by our DFT code's gap, so depths below it from VASP's cells would change by as much against VASP's own.", "DD-RSH-CAM's share of exact exchange comes from the electronic permittivity in r²SCAN, and wasn't made self-consistent. Fitted to the screening in the random-phase approximation on r²SCAN's bands, its inverse range is 1.17 Å⁻¹.", "Spin–orbit coupling closes the host's gap in r²SCAN, or nearly does, and may invert its bands, so that gap's change may understate how far the edges move.", "The search can still miss a lower structure. In 91 settled defects of a random sample, twelve further random starting structures at each charge that they held lowered the least energy at some Fermi level by over 0.1 eV in 11, in r²SCAN's first supercell. The median of those falls was 0.4 eV (17% of the gap), and the largest 1.9 eV. Counting unstable charges too, 27 of 424 states fell by over 0.1 eV. This record's values include no such further random structures.", "To scale any error here, 0.1 eV is 17% of this crystal's gap in HSE06. The tests and other runs of ours that the methods' notes cite mostly used earlier builds of the programs."], "on r²SCAN+rVV10": ["Aligned by the mean electrostatic potential, HSE06's valence-band top lies 0.16 eV below r²SCAN+rVV10's, and its conduction-band bottom 0.01 eV above r²SCAN+rVV10's, whose gap is 0.44 eV with the supercell's settings. Unless it is said below, a deep level stays put while those edges move, so its depth changes by that edge's shift.", "With r²SCAN+rVV10, VASP also relaxed the states that are stable or nearly so in a larger supercell, of 100 atoms whose images lie 15.1 Å apart, and corrected them likewise. That changed their energies by +0.05 eV at 0. In that cell they and the perfect crystal were last relaxed with four k-points in place of one, which by itself changed their energies by up to 0.01 eV. The results include those changes, while the structures are the first cell's. Any other charge takes the change of the nearest one that was repeated. Counting from the valence-band top, the first cell alone gave no level in the gap.", "The defect is neutral at every Fermi level, with no level in the gap.", "At a charge of 0, it has 6 Te at 3.21 Å, where Bi had 6 Te at 3.06 to 3.23 Å.", "These energies put the crystal 2 meV per atom above its competing phases of other formulas, which is within the functional's error, so it is taken as level with them, which narrows the chemical potentials' range or fixes them.", "Where La has a partly filled d or f shell, its levels are less sure, since r²SCAN misplaces such a shell.", "With the Fermi level at the valence-band top, the formation energy is 2.05 eV at a charge of +2. By these runs that charge is never stable, and in a larger cell the defect may not keep it.", "The chemical potentials rest on energies at 0 K in r²SCAN+rVV10, by our DFT code, of the elements, the host and any competing phases, each relaxed within its symmetry and searched for lower magnetic states in small cells. Those phases were picked from lists of known and predicted crystals by earlier calculations and learned potentials' estimates, so one may have been missed. Unmeasured cells that seem to be only the host with a little of the guest weren't counted."], "on HSE06": ["Our DFT code then relaxed the perfect cell and two of the defect's structures in HSE06, on the same lattice but without dispersion forces. The perfect cell's atoms moved by up to 0.05 Å, which gained 0.05 eV, and the defect's structures were given the same moves beforehand. The valence-band top and the gap of 0.63 eV are HSE06's by our DFT code for the crystal's own cell, whose atoms were relaxed likewise, but on a k-mesh and with its symmetry kept. That widened the gap by 0.03 eV.", "At each structure's end our DFT code searched for a lower electronic state, with the net spin free. The atoms were held in that search, so it can miss a state that is lower only once they have moved. For the states that count it found none more than 0.03 eV lower.", "With r²SCAN+rVV10, VASP also relaxed the states that are stable or nearly so in a larger supercell, of 100 atoms whose images lie 15.1 Å apart, and corrected them likewise. That changed their energies by +0.05 eV at 0. In that cell they and the perfect crystal were last relaxed with four k-points in place of one, which by itself changed their energies by up to 0.01 eV. HSE06 wasn't run in that cell, and its energies at those charges are given the same changes. Any other charge takes the change of the nearest one that was repeated.", "The defect is neutral at every Fermi level, with no level found in the gap. No positive state was found to be stable in the gap. No negative state was found to be stable in the gap.", "Counting from the valence-band top, the study from r²SCAN+rVV10's energies, in HSE06's gap of 0.60 eV on r²SCAN's structure, has no level in the gap.", "At a charge of 0, it has 6 Te at 3.20 Å, where Bi had 6 Te at 3.06 to 3.22 Å.", "The defect's own relaxation in HSE06 gained 0.04 eV at +2 and 0.02 eV at 0.", "Where La has a partly filled d or f shell, its levels are less sure, since its starting structures and spins come from semilocal functionals, and a hybrid too can misplace such a shell."], "on DD-RSH-CAM": ["Our DFT code then relaxed the perfect cell and two of the defect's structures in DD-RSH-CAM, on the same lattice but without dispersion forces. The perfect cell's atoms moved by up to 0.02 Å, which gained 0.00 eV, and the defect's structures were given the same moves beforehand. The valence-band top and the gap of 0.47 eV are DD-RSH-CAM's by our DFT code for the crystal's own cell, whose atoms were relaxed likewise, but on a k-mesh and with its symmetry kept. That widened the gap by 0.01 eV. DD-RSH-CAM's share of exact exchange falls from 100% at short range to 3% at long range, which is the inverse of the crystal's electronic permittivity, and is half way between at 0.4 Å.", "At each structure's end our DFT code searched for a lower electronic state, with the net spin free. The atoms were held in that search, so it can miss a state that is lower only once they have moved. For the states that count it found none more than 0.03 eV lower.", "With r²SCAN+rVV10, VASP also relaxed the states that are stable or nearly so in a larger supercell, of 100 atoms whose images lie 15.1 Å apart, and corrected them likewise. That changed their energies by +0.05 eV at 0. In that cell they and the perfect crystal were last relaxed with four k-points in place of one, which by itself changed their energies by up to 0.01 eV. DD-RSH-CAM wasn't run in that cell, and its energies at those charges are given the same changes. Any other charge takes the change of the nearest one that was repeated.", "The defect is neutral at every Fermi level, with no level found in the gap. No positive state was found to be stable in the gap. No negative state was found to be stable in the gap.", "Counting from the valence-band top, the study from r²SCAN+rVV10's energies, in HSE06's gap of 0.6 eV, has no level in the gap.", "At a charge of 0, it has 6 Te at 3.19 to 3.22 Å, where Bi had 6 Te at 3.06 to 3.23 Å.", "The defect's own relaxation in DD-RSH-CAM gained 0.02 eV at +2 and 0.01 eV at 0.", "Where La has a partly filled d or f shell, its levels are less sure, since its starting structures and spins come from semilocal functionals, and a hybrid too can misplace such a shell."]}, "run_times": ["HSE06 single point, with a search for lower states, in our DFT code (50 atoms): 13 s on one H100.", "HSE06 relaxation, with a search for lower states, in our DFT code, 3 runs (50 atoms): 161 to 1,360 s each on 8 vCPUs (AMD EPYC, Intel Xeon).", "HSE06 band edges of the host in our DFT code (10 atoms): 12 s on 16 vCPUs (AMD EPYC).", "HSE06 relaxation of the host's own cell in our DFT code (10 atoms): 47 s on 8 vCPUs (AMD EPYC).", "HSE06 band edges of the host in our DFT code (10 atoms): 24 s on 8 vCPUs (AMD EPYC).", "DD-RSH-CAM single point, with a search for lower states, in our DFT code (50 atoms): 219 s on 8 vCPUs (AMD EPYC).", "DD-RSH-CAM relaxation, with a search for lower states, in our DFT code, 3 runs (50 atoms): 155 to 944 s each on 8 vCPUs (AMD EPYC, Intel Xeon).", "DD-RSH-CAM band edges of the host in our DFT code (10 atoms): 14 s on 16 vCPUs (AMD EPYC).", "DD-RSH-CAM relaxation of the host's own cell in our DFT code (10 atoms): 58 s on 8 vCPUs (AMD EPYC).", "DD-RSH-CAM band edges of the host in our DFT code (10 atoms): 74 s on 8 vCPUs (Intel Xeon).", "HSE06 single point of a reference in our DFT code, 2 runs (2 to 4 atoms): 16 to 62 s each on 8 vCPUs (AMD EPYC).", "r²SCAN+rVV10 single point, with a search for lower states, in our DFT code, 2 runs (50 atoms): 61 to 138 s each on 8 vCPUs (AMD EPYC, Intel Xeon).", "r²SCAN+rVV10 single point of a reference in our DFT code, 2 runs (2 to 4 atoms): 6 to 11 s each on 8 vCPUs (Intel Xeon)."]}